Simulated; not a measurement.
{"material": "Tl(0001) on PdCoO₂(01−12) (delafossite structure)", "family": "metal films on metallic oxides", "design": {"metal": "Tl(0001)", "substrate": "PdCoO2(01-12)"}, "interface": "Tl(0001) on PdCoO₂(01−12) (delafossite structure)", "metal_structure": "hcp", "model": "A clean film on a clean face, at 0 K. It is strained to a common cell with at least six of its atoms to a layer, and never to a smaller one or a multiple of that, even where the two lattices match, so it usually meets the face at many different sites. The work of adhesion is the work to part them, or twice the metal's surface energy if that is less. The contact angle follows from it by the Young–Dupré equation.", "method": "r²SCAN+rVV10 with PAW at 450 eV, in the DFT code. The learned potential PET-MAD searched for the face's reconstruction and the film's placing, and DFT relaxed the lowest that it found, with the ceramic's lower half held and the film's outer layers rigid. There is no dipole correction. Each material's crystal and surface energy, and an insulator's band edges, were calculated once beforehand, and aren't among this design's timed runs.", "check_against_measurements": {"summary": "No measurement of wetting was found for these crystals, so the values are unchecked. On insulating oxides and halides, the same method's changes were 0.73 J/m² off, against 0.84 for predicting none.", "properties": {}}, "known_limit": "There is no Hubbard U, and no spin unless the metal is a magnet, so the oxide's metal ions at the cut face may be poorly described.", "work_of_adhesion_J_per_m2": 0.94, "work_to_part_J_per_m2": 1.18, "work_to_part_before_sides_relax_J_per_m2": 1.38, "work_to_part_by_PET_MAD_J_per_m2": 1.01, "given_back_as_sides_relax_J_per_m2": {"film": 0.12, "ceramic": 0.08}, "contact_angle_degrees": 0, "metal_surface_energy_J_per_m2": 0.47, "ceramic_surface_energy_mean_of_both_faces_J_per_m2": 1.72, "first_layer_above_highest_ceramic_atom_angstrom": 2.01, "first_layer_to_nearest_ceramic_atom": {"Tl–O": {"least_angstrom": 2.42, "mean_angstrom": 2.75, "film_atoms": 8, "film_atoms_near_the_least": 4, "near_means_within_angstrom": 0.35}, "Tl–Co": {"least_angstrom": 2.77, "mean_angstrom": 3.13, "film_atoms": 8, "film_atoms_near_the_least": 4, "near_means_within_angstrom": 0.35}, "Tl–Pd": {"least_angstrom": 3.01, "mean_angstrom": 3.1, "film_atoms": 8, "film_atoms_near_the_least": 8, "near_means_within_angstrom": 0.35}}, "in_the_top_angstrom_of_a_cell_of_the_bare_face": "2 O, 1 Co and 1 Pd", "area_angstrom2": 86.2, "film_principal_strains": [0.0138, 0.0081], "angle_as_laid_between_film_shortest_in_plane_bond_and_face_shortest_repeat_degrees": 0.0, "k_mesh": [4, 2, 1], "crystals": ["PdCoO₂ is indexed in R-3m, with a = 2.814 Å, c = 17.721 Å, as DFT relaxed it. It started from the Materials Project's entry mp-18919, which PET-MAD relaxed first."], "structure_relaxed_by_PET_MAD": {"cell_angstrom": [[0.0, 6.126, 0.0], [-14.068, 0.0, 0.0], [0.0, 0.0, 29.716]], "elements": ["O", "O", "O", "O", "O", "Co", "Co", "Co", "Co", "Co", "Pd", "Pd", "Pd", "Pd", "Pd", "O", "O", "O", "O", "O", "O", "O", "O", "O", "O", "Co", "Co", "Co", "Co", "Co", "Pd", "Pd", "Pd", "Pd", "Pd", "O", "O", "O", "O", "O", "O", "O", "O", "O", "O", "Co", "Co", "Co", "Co", "Co", "Pd", "Pd", "Pd", "Pd", "Pd", "O", "O", "O", "O", "O", "O", "O", "O", "O", "O", "Co", "Co", "Co", "Co", "Co", "Pd", "Pd", "Pd", "Pd", "Pd", "O", "O", "O", "O", "O", "Tl", "Tl", "Tl", "Tl", "Tl", "Tl", "Tl", "Tl", "Tl", "Tl", "Tl", "Tl", "Tl", "Tl", "Tl", "Tl", "Tl", "Tl", "Tl", "Tl", "Tl", "Tl", "Tl", "Tl", "Tl", "Tl", "Tl", "Tl", "Tl", "Tl", "Tl", "Tl"], "positions_angstrom": [[-11.255, 3.186, 5.5], [-8.441, 3.186, 5.5], [-5.628, 3.186, 5.5], [-2.814, 3.186, 5.5], [-0.0, 3.186, 5.5], [-9.848, 4.24, 6.032], [-7.035, 4.24, 6.032], [-4.221, 4.24, 6.032], [-1.407, 4.24, 6.032], [-12.662, 4.24, 6.032], [-11.256, 1.305, 6.061], [-8.442, 1.305, 6.061], [-5.628, 1.305, 6.061], [-2.814, 1.305, 6.061], [-0.001, 1.305, 6.061], [-11.255, 5.458, 6.496], [-8.441, 5.458, 6.496], [-5.628, 5.458, 6.496], [-2.814, 5.458, 6.496], [-0.0, 5.458, 6.496], [-9.848, 3.857, 7.834], [-7.034, 3.857, 7.834], [-4.221, 3.857, 7.834], [-1.407, 3.857, 7.834], [-12.662, 3.857, 7.834], [-11.255, 5.002, 8.335], [-8.441, 5.002, 8.335], [-5.628, 5.002, 8.335], [-2.814, 5.002, 8.335], [-0.0, 5.002, 8.335], [-9.848, 1.936, 8.358], [-7.035, 1.936, 8.358], [-4.221, 1.936, 8.358], [-1.407, 1.936, 8.358], [-12.662, 1.936, 8.358], [-9.848, 0.016, 8.875], [-7.034, 0.016, 8.875], [-4.221, 0.016, 8.875], [-1.407, 0.016, 8.875], [-12.662, 0.016, 8.875], [-11.255, 4.525, 10.175], [-8.44, 4.522, 10.173], [-5.625, 4.523, 10.174], [-2.812, 4.526, 10.176], [0.001, 4.527, 10.176], [-9.85, 5.659, 10.711], [-7.032, 5.658, 10.71], [-4.219, 5.662, 10.715], [-1.406, 5.663, 10.717], [-12.662, 5.663, 10.716], [-11.252, 2.593, 10.691], [-8.438, 2.592, 10.695], [-5.624, 2.592, 10.692], [-2.811, 2.594, 10.691], [0.002, 2.596, 10.691], [-11.254, 0.676, 11.236], [-8.44, 0.671, 11.235], [-5.626, 0.673, 11.237], [-2.812, 0.678, 11.236], [0.0, 0.679, 11.235], [-9.843, 5.185, 12.558], [-7.032, 5.182, 12.555], [-4.222, 5.188, 12.566], [-1.404, 5.193, 12.571], [-12.654, 5.192, 12.567], [-11.249, 0.229, 13.088], [-8.438, 0.228, 13.067], [-5.629, 0.226, 13.083], [-2.813, 0.23, 13.093], [0.003, 0.234, 13.09], [-9.844, 3.222, 13.065], [-7.029, 3.219, 13.065], [-4.225, 3.223, 13.062], [-1.407, 3.234, 13.07], [-12.648, 3.229, 13.06], [-9.838, 1.306, 13.656], [-7.037, 1.306, 13.658], [-4.224, 1.302, 13.646], [-1.406, 1.309, 13.638], [-12.656, 1.308, 13.64], [-12.039, 8.028, 15.908], [-10.378, 4.921, 15.415], [-15.579, 7.955, 15.991], [-13.868, 4.713, 15.305], [-19.104, 8.092, 15.85], [-17.271, 4.777, 15.341], [-22.594, 8.17, 15.732], [-20.805, 4.976, 15.422], [-12.002, 4.741, 18.532], [-10.214, 7.774, 18.783], [-15.483, 4.731, 18.513], [-13.75, 7.759, 18.819], [-18.974, 4.74, 18.496], [-17.306, 7.759, 18.818], [-22.53, 4.753, 18.476], [-20.805, 7.775, 18.783], [-12.007, 8.844, 21.458], [-10.249, 5.781, 21.458], [-15.524, 8.844, 21.458], [-13.766, 5.781, 21.458], [-19.042, 8.844, 21.458], [-17.283, 5.781, 21.458], [-22.559, 8.844, 21.458], [-20.8, 5.781, 21.458], [-12.007, 4.76, 24.216], [-10.249, 7.823, 24.216], [-15.524, 4.76, 24.216], [-13.766, 7.823, 24.216], [-19.042, 4.76, 24.216], [-17.283, 7.823, 24.216], [-22.559, 4.76, 24.216], [-20.8, 7.823, 24.216]]}, "structure_relaxed_by_DFT": {"cell_angstrom": [[0.0, 6.126, 0.0], [-14.068, 0.0, 0.0], [0.0, 0.0, 29.716]], "elements": ["O", "O", "O", "O", "O", "Co", "Co", "Co", "Co", "Co", "Pd", "Pd", "Pd", "Pd", "Pd", "O", "O", "O", "O", "O", "O", "O", "O", "O", "O", "Co", "Co", "Co", "Co", "Co", "Pd", "Pd", "Pd", "Pd", "Pd", "O", "O", "O", "O", "O", "O", "O", "O", "O", "O", "Co", "Co", "Co", "Co", "Co", "Pd", "Pd", "Pd", "Pd", "Pd", "O", "O", "O", "O", "O", "O", "O", "O", "O", "O", "Co", "Co", "Co", "Co", "Co", "Pd", "Pd", "Pd", "Pd", "Pd", "O", "O", "O", "O", "O", "Tl", "Tl", "Tl", "Tl", "Tl", "Tl", "Tl", "Tl", "Tl", "Tl", "Tl", "Tl", "Tl", "Tl", "Tl", "Tl", "Tl", "Tl", "Tl", "Tl", "Tl", "Tl", "Tl", "Tl", "Tl", "Tl", "Tl", "Tl", "Tl", "Tl", "Tl", "Tl"], "positions_angstrom": [[-11.255, 3.186, 5.5], [-8.441, 3.186, 5.5], [-5.628, 3.186, 5.5], [-2.814, 3.186, 5.5], [-0.0, 3.186, 5.5], [-9.848, 4.24, 6.032], [-7.035, 4.24, 6.032], [-4.221, 4.24, 6.032], [-1.407, 4.24, 6.032], [-12.662, 4.24, 6.032], [-11.256, 1.305, 6.061], [-8.442, 1.305, 6.061], [-5.628, 1.305, 6.061], [-2.814, 1.305, 6.061], [-0.001, 1.305, 6.061], [-11.255, 5.458, 6.496], [-8.441, 5.458, 6.496], [-5.628, 5.458, 6.496], [-2.814, 5.458, 6.496], [-0.0, 5.458, 6.496], [-9.848, 3.857, 7.834], [-7.034, 3.857, 7.834], [-4.221, 3.857, 7.834], [-1.407, 3.857, 7.834], [-12.662, 3.857, 7.834], [-11.255, 5.002, 8.335], [-8.441, 5.002, 8.335], [-5.628, 5.002, 8.335], [-2.814, 5.002, 8.335], [-0.0, 5.002, 8.335], [-9.848, 1.936, 8.358], [-7.035, 1.936, 8.358], [-4.221, 1.936, 8.358], [-1.407, 1.936, 8.358], [-12.662, 1.936, 8.358], [-9.848, 0.016, 8.875], [-7.034, 0.016, 8.875], [-4.221, 0.016, 8.875], [-1.407, 0.016, 8.875], [-12.662, 0.016, 8.875], [-11.255, 4.518, 10.174], [-8.441, 4.516, 10.173], [-5.627, 4.518, 10.174], [-2.814, 4.521, 10.175], [-0.0, 4.521, 10.176], [-9.849, 5.658, 10.704], [-7.033, 5.656, 10.703], [-4.218, 5.661, 10.707], [-1.406, 5.663, 10.711], [-12.663, 5.662, 10.708], [-11.252, 2.594, 10.697], [-8.44, 2.593, 10.703], [-5.631, 2.593, 10.7], [-2.814, 2.594, 10.695], [0.0, 2.594, 10.695], [-11.253, 0.675, 11.216], [-8.44, 0.672, 11.216], [-5.629, 0.674, 11.216], [-2.814, 0.678, 11.219], [0.0, 0.678, 11.22], [-9.844, 5.178, 12.528], [-7.037, 5.177, 12.53], [-4.228, 5.179, 12.53], [-1.408, 5.179, 12.536], [-12.654, 5.179, 12.532], [-11.251, 0.216, 13.062], [-8.441, 0.223, 13.044], [-5.63, 0.218, 13.056], [-2.816, 0.207, 13.079], [0.002, 0.206, 13.08], [-9.848, 3.224, 13.049], [-7.033, 3.225, 13.062], [-4.222, 3.222, 13.029], [-1.406, 3.224, 13.037], [-12.657, 3.222, 13.031], [-9.841, 1.302, 13.609], [-7.038, 1.302, 13.614], [-4.226, 1.299, 13.602], [-1.407, 1.299, 13.604], [-12.657, 1.298, 13.603], [-12.025, 8.138, 15.861], [-10.3, 5.044, 15.464], [-15.541, 8.009, 15.948], [-13.835, 4.747, 15.343], [-19.067, 8.204, 15.82], [-17.274, 4.821, 15.385], [-22.574, 8.302, 15.69], [-20.821, 5.114, 15.479], [-12.05, 4.728, 18.436], [-10.231, 7.781, 18.62], [-15.543, 4.677, 18.447], [-13.756, 7.704, 18.675], [-19.049, 4.744, 18.443], [-17.326, 7.71, 18.661], [-22.58, 4.784, 18.438], [-20.833, 7.798, 18.612], [-12.011, 8.776, 21.214], [-10.252, 5.713, 21.214], [-15.528, 8.776, 21.214], [-13.769, 5.713, 21.214], [-19.045, 8.776, 21.214], [-17.286, 5.713, 21.214], [-22.562, 8.776, 21.214], [-20.803, 5.713, 21.214], [-12.01, 4.692, 23.972], [-10.252, 7.755, 23.972], [-15.528, 4.692, 23.972], [-13.769, 7.755, 23.972], [-19.045, 4.692, 23.972], [-17.286, 7.755, 23.972], [-22.562, 4.692, 23.972], [-20.803, 7.755, 23.972]]}, "work_of_adhesion_is_capped": "The calculated work to part is larger than the metal's own work of cohesion, so the work of adhesion is the latter. The work to part is the interface's, and a margin of under about 0.1 J/m² doesn't settle which would break first.", "run_times": ["search of a film's placings with PET-MAD (112 atoms): 55 s on 16 vCPUs (AMD EPYC).", "r²SCAN+rVV10 relaxation of a slab, 5 runs (32 to 112 atoms): 45 to 257 s each on 16 vCPUs (AMD EPYC)."]}